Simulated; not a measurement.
{"formula": "Ti5Ge", "space_group": "P-62m", "property": "magnetic ground state among collinear orders", "method": {"name": "r²SCAN", "program": "dft", "known_error": "On metals with no moment on V to Ni or in an f shell in our tests, it told rightly whether a magnet has a net moment or is an antiferromagnet in 4 of 7, gave moments to 7 of 18 that have no magnetic order, and made weak magnets' moments several times too large. Its competing phases and elements may have used any of our builds. Put on one zero, their energies agreed within 0.13 meV per atom in nine of ten, but about one magnetic run in fifty ended in another state."}, "notes": ["The moments are spins alone, and a site's is that within a sphere whose radius is about 0.4 of its atom's shortest bond.", "A label such as Ti1 counts that element's sites, in the structure's order."], "caution": "Some of these results are doubtful; see the notes after them.", "structure": {"cell": {"a": 4.995, "c": 4.59}, "sites": [["Ti", "2c", "1/3", "2/3", 0], ["Ti", "3g", 0.3116, 0, 0.5], ["Ge", "1a", 0, 0, 0]], "relaxed_in": "r²SCAN", "starting_structure": "a calculated one from the Open Quantum Materials Database"}, "values": {"magnetic_order": "antiferromagnetic", "kind_of_order_is_decided_in_this_method": false, "net_moment_μB_per_formula_unit": 0.0, "site_moments_μB": {"Ti1": [0.13, -0.13], "Ti2": [0.35, -0.35, 0.13, -0.13]}, "list_of_orders": [{"order": "the ground state's order (spins opposed in all of the Ti2–Ti2 pairs at 2.98 Å)", "energy_meV_per_magnetic_atom": -1.5}, {"order": "parallel spins on Ti1 with Ti2 opposed", "energy_meV_per_magnetic_atom": 0}, {"order": "no moments", "energy_meV_per_magnetic_atom": 2.0}]}, "ground_state": {"method": "r²SCAN", "program": "dft", "energy_above_hull_meV_per_atom": 105}, "notes_on_the_results": {"notes": ["By their coarse meshes of k-points, the list's energies can be several meV off.", "The magnetic order is undecided, since the lowest states are too close to rank with confidence. The values are for one of them. Spins are parallel out to 2.70 Å, and opposed in all of the Ti2–Ti2 pairs at 2.98 Å. The spins form alternating (110) layers, 2.5 Å apart. DFT often gives a metal weak moments that the real one lacks, so this one's may not be real.", "This is the lowest state found from nine collinear starts. The list's distances and energies, per magnetic atom, are from rougher runs with fewer k-points, on the structure relaxed from parallel spins. With the two compared states relaxed and with the full k-points, this state lies 2.7 meV per magnetic atom below the state whose large Ti spins are parallel. The atoms that count as magnetic here are 2/5 of the Ti.", "In its magnetic order, a distortion strains the crystal by up to 0.7% and shifts atoms by up to 0.03 Å, which is averaged out in the structure that is given."]}}